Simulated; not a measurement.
{"formula": "Sc4MgC2Te", "space_group": "P-6m2", "property": "optical response and colour of a metal", "method": {"name": "r²SCAN", "program": "dft", "known_error": "In our tests on 21 metals, its reflectance near 633 nm missed the measured one by 4 percentage points in the median, but by 19 to 28 in copper, TiN and AuAl₂, and in an earlier test by 38 in VN."}, "notes": ["The spectrum is that of independent particles, without local fields or spin–orbit coupling. The free electrons' damping isn't calculated, but taken as 0.1 eV. The transitions between bands are smeared by 0.1 eV, and their lifetimes, which would smooth peaks and dips, are left out.", "A reflectance is a flat surface's at normal incidence, and the colour is that of its mirror reflection in daylight. They and ε are means over polarisations. The film is free-standing and has that mean ε, and the sunlight is AM1.5G. The sphere is far smaller than the wavelength, and a value for a range is a mean over photon energy. The dip is the lowest clear local minimum from 390 to 750 nm, and its place is only rough.", "These are the figures of the magnetic order that is given, and can change much with that order. The plasma energy and colour can be far off if the moments are false.", "The lowest plasmon is taken as the first energy at which ε₁ rises through zero with an ε₂ under 2, or under 5 if that zero is sharp. The strongest peak of energy loss can lie far higher. Over 8 eV ε₁ often grazes zero, so the plasmon can be many eV wide, and another zero could have counted. Its energy hasn't been tested against measurement."], "caution": "The crystal's structure or ground state is in some doubt; see the notes after the results.", "structure": {"cell": {"a": 3.446, "c": 14.78}, "sites": [["Sc", "2g", 0, 0, 0.3515], ["Sc", "2h", "1/3", "2/3", 0.1896], ["Mg", "1a", 0, 0, 0], ["C", "2i", "2/3", "1/3", 0.2715], ["Te", "1d", "1/3", "2/3", 0.5]], "relaxed_in": "r²SCAN", "starting_structure": "a calculated one from the Open Quantum Materials Database"}, "values": {"unscreened_plasma_energy_of_free_electrons_eV": 2.58, "least_unscreened_plasma_energy_over_polarisations_eV": 0.41, "polarisation_of_plasmon_and_onset": "across c", "lowest_plasmon_eV": 13.73, "interband_onset_eV": null, "reflectance_percent": {"450 nm": 36, "550 nm": 40, "633 nm": 37, "650 nm": 37}, "permittivity_at_633_nm": {"ε1": 5.4, "ε2": 9.9}, "dip_in_reflectance": {"wavelength_nm": 390, "reflectance_percent": 28}, "interband_ε2": {"0.5 eV": 48, "0.75 eV": 50, "1 eV": 28, "1.25 eV": 11, "1.5 eV": 5.7, "2 eV": 10, "3 eV": 6.6, "5 eV": 9.3}, "colour_CIELAB": {"L*": 69, "a*": -4, "b*": 4, "C*": 6}, "sunlight_absorbed_by_an_opaque_piece_percent": 51, "daylight_through_a_10_nm_film_percent": 38, "width_of_hyperbolic_range_eV": 0.3, "absorption_of_a_small_sphere_in_water_um2_per_um3": {"400 to 700 nm": 20, "700 to 1350 nm": 10}, "mean_interband_ε2_from_800_to_2500_nm": 30}, "ground_state": {"method": "r²SCAN", "program": "dft", "energy_above_hull_meV_per_atom": 47, "magnetic_order": "antiferromagnetic"}, "notes_on_the_results": {"notes": ["The free electrons' plasma energy is 2.58 eV (3.1 across c and 0.4 along c). The plasmon is given for light polarised across c, where the crystal conducts best. That polarisation's ε₁ first rises through zero at 0.36 eV, but with an ε₂ of 39 that is too damped to count as a plasmon. The lowest zero that is sharp, or has little loss, is the plasmon at 13.73 eV.", "Up to 8 eV, the mean ε₂ of the transitions between bands has local peaks of 68 at 0.6 eV, 11 at 2.3 eV, 10 at 4.4 eV and 5.9 at 7.0 eV. For light polarised across c, the ε₂ of the transitions between bands is already over 1 at 0.3 eV, the lowest energy that is looked at, so no onset is given. A clear window, in which it stays under 1 just above the plasmon, is looked for only where the plasmon lies under 5 eV.", "At 633 nm, depending on the polarisation, it reflects 34% across c and 43% along c, a contrast of 8 points by the unrounded values.", "Between 0.5 and 5 eV, a small sphere of it in water absorbs with its most prominent peak at 1.60 eV, where its cross-section for each volume is 27 μm² per μm³ and ε is −3.2 + 4.4i for the polarisation that absorbs most. By 5 eV that cross-section has risen further, to 50. The sphere's plasmon needs ε₁ near −3.5 and a small ε₂.", "From 1.26 eV to 1.56 eV the crystal is hyperbolic: ε₁ is negative for one polarisation and positive for another, and in both larger in size than ε₂. The loss matters least at 1.44 eV, where ε is −9.7 + 5.4i across c and 12 + 7.5i along c. Its lower end is set by the positive ε₁, and just beyond it ε is 8.7 + 8.7i along c. Its upper end is set by the negative ε₁, and just beyond it ε is −4.3 + 4.4i across c.", "The remaining notes are on the crystal's structure and ground state.", "Only some starts reach its moments, and DFT often gives such a metal moments that the real one lacks, so this one's may not be real."]}, "run_times": {"this_property": ["r²SCAN single point with independent-particle optics (8 atoms, 784 k-points, 106 bands, k·p interpolation between the k-points, spin-polarised): 60 s on 16 vCPUs (AMD EPYC)."]}}